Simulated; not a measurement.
{"formula": "Cu6MgS6", "space_group": "R-3m", "property": "electric field gradients and quadrupole couplings", "method": {"name": "r²SCAN", "program": "dft", "known_error": "These runs use's own PAW data, which differ from the ground state's."}, "notes": ["The gradients are for atoms at rest. Vzz is the tensor's principal value of largest size. A coupling is the size of eQVzz/h, for the isotope's tabulated quadrupole moment Q (Stone, IAEA, INDC(NDS)-0833, 2021). A site's number counts its element's sites in the structure's order."], "caution": "Some of these results are doubtful; see the notes after them.", "values": {"sites": {"Cu1": {"Vzz_1e21_V_per_m2": 4.35, "asymmetry": 0.0, "Vzz_axis": "along c", "isotope": "63Cu", "quadrupole_coupling_size_MHz": 23.2, "highest_NQR_line_MHz": 11.6}, "Cu2": {"Vzz_1e21_V_per_m2": -0.6, "asymmetry": 0.0, "Vzz_axis": "along c (towards a neighbouring S)", "isotope": "63Cu", "quadrupole_coupling_size_MHz": 3.19, "highest_NQR_line_MHz": 1.6}, "Cu3": {"Vzz_1e21_V_per_m2": -0.98, "asymmetry": 0.0, "Vzz_axis": "along c (towards a neighbouring S)", "isotope": "63Cu", "quadrupole_coupling_size_MHz": 5.22, "highest_NQR_line_MHz": 2.61}, "Mg": {"Vzz_1e21_V_per_m2": 0.24, "asymmetry": 0.0, "isotope": "25Mg", "quadrupole_coupling_size_MHz": 1.16, "highest_NQR_line_MHz": 0.347}, "S1": {"Vzz_1e21_V_per_m2": null}, "S2": {"Vzz_1e21_V_per_m2": -4.59, "asymmetry": 0.0, "isotope": "33S", "quadrupole_coupling_size_MHz": 7.69, "highest_NQR_line_MHz": 3.85}, "S3": {"Vzz_1e21_V_per_m2": 20.0, "asymmetry": 0.0, "isotope": "33S", "quadrupole_coupling_size_MHz": 33.6, "highest_NQR_line_MHz": 16.8}}}, "structure": {"cell": {"a": 3.746, "c": 52.981}, "sites": [["Cu", "6c", 0, 0, 0.0856], ["Cu", "6c", 0, 0, 0.1998], ["Cu", "6c", 0, 0, 0.2874], ["Mg", "3a", 0, 0, 0], ["S", "6c", 0, 0, 0.2435], ["S", "6c", 0, 0, 0.3621], ["S", "6c", 0, 0, 0.4802]], "relaxed_in": "r²SCAN", "starting_structure": "a calculated one from the Materials Project"}, "ground_state": {"method": "r²SCAN", "program": "dft", "energy_above_hull_meV_per_atom": 31, "magnetic_order": "none"}, "notes_on_the_results": {"notes": ["In 10²¹ V/m², Vzz comes out as +0.14 (asymmetry 0.00) at S1. That isn't given as a value, since it changes much with the k-points.", "At Cu2, a coarser mesh of k-points changes the gradient by 25%.", "At Cu3, a coarser mesh of k-points changes the gradient by 11%.", "By Löwdin's projections in the DFT code, Cu1's d orbitals hold 9.70 electrons, and dxy + dx²−y² − (dxz + dyz)/2 − dz² is −0.16, with z along the axis of Vzz; Cu2's d orbitals hold 9.72 electrons, and dxy + dx²−y² − (dxz + dyz)/2 − dz² is −0.04, with z along the axis of Vzz; Cu3's d orbitals hold 9.77 electrons, and dxy + dx²−y² − (dxz + dyz)/2 − dz² is −0.02, with z along the axis of Vzz. These counts move charge from anions to cations, so they compare only between sites with like neighbours, and to about 0.03 electron. A positive imbalance makes Vzz more positive, but uneven p orbitals, which aren't counted, often outweigh it.", "At Mg, S2 and S3, a coarser mesh of k-points may change the gradient by up to a quarter, or by 0.04 × 10²¹ V/m² where it is small.", "The remaining notes are on the crystal's structure and ground state.", "The crystal's relaxation began in space group Cm with 13 atoms in the primitive cell, and ended within 0.03 Å of the higher symmetry of space group R-3m.", "Learned potentials relaxed some other structures of this formula and put them higher, and DFT didn't calculate them, so one may still be lower."]}, "run_times": {"this_property": ["r²SCAN single point with electric field gradients (13 atoms, 972 k-points): 50 s on 16 vCPUs (Intel Xeon).", "r²SCAN single point with electric field gradients on a coarser k-mesh as a check (13 atoms, 432 k-points): 62 s on 4 vCPUs (Intel Xeon).", "r²SCAN single point (13 atoms, 432 k-points): 29 s on 16 vCPUs (AMD EPYC).", "Together these used 25 vCPU-minutes."]}}